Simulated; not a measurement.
{"formula": "Sc5Sn2Bi2", "space_group": "Cmce", "property": "Mössbauer parameters", "of": {"nucleus": "119Sn"}, "method": {"name": "r²SCAN", "program": "dft", "known_error": "In our tests its isomer shifts missed 27 measured ones by 0.12 mm/s on average, and its splittings were typically a quarter off, and too large for tin(II)."}, "notes": ["The parameters are for atoms at rest. Velocities are for the γ ray of 23.87 keV. The splitting has the sign of eQVzz, for the excited level's tabulated quadrupole moment Q of −132 mb (Stone, IAEA, INDC(NDS)-0833, 2021).", "The hyperfine field rests on the calculated magnetic order, leaves out its orbital and dipolar parts, and isn't given as a value. At Sb in Pd₂MnSb it was 15% too large (Phys. Rev. C 13, OSTI 7362589).", "The isomer shift is against CaSnO₃ or SnO₂, from the density at the nucleus by a straight line that is fitted to the measured shifts of 27 sites. How well it ranks similar crystals hasn't been tested.", "Spin–orbit coupling is left out, which can move the gradients at and beside Sn and Bi. In our tests it moved some heavy elements' by next to nothing, and Bi's in Bi₂Se₃ by over half.", "The gradients are those of the magnetic state, whose order, uneven filling of the orbitals or slight distortion can give a site a gradient or an asymmetry that the structure's symmetry forbids."], "caution": "The crystal's structure or ground state is in some doubt; see the notes after the results.", "values": {"sites": {"Sn": {"isomer_shift_mm_per_s": 1.79, "quadrupole_splitting_mm_per_s": -0.77, "Vzz_1e21_V_per_m2": 9.32, "asymmetry": 0.1, "Vzz_axis": "towards a neighbouring Sn", "contact_hyperfine_field_T": null}}}, "structure": {"cell": {"a": 14.697, "b": 7.789, "c": 7.796}, "sites": [["Sc", "4a", 0, 0, 0], ["Sc", "16g", 0.1306, 0.1608, 0.3382], ["Sn", "8f", 0, 0.141, 0.6397], ["Bi", "8d", 0.2041, 0, 0]], "relaxed_in": "r²SCAN", "starting_structure": "a calculated one from the Alexandria database"}, "ground_state": {"method": "r²SCAN", "program": "dft", "energy_above_hull_meV_per_atom": 1, "magnetic_order": "ferromagnetic"}, "notes_on_the_results": {"notes": ["At Sn the calculation gives a contact hyperfine field of −8.9 T, counted as positive along the crystal's net spin moment.", "By Löwdin's projections, Sn's valence shell holds 1.42 s and 3.43 p electrons, of which the p orbital along the axis of Vzz holds 1.02 electrons, and the two across it 1.20 each on average. These counts move charge from anions to cations, so they compare only between sites with like neighbours, and to about 0.03 electron. In our tests an imbalance of under 0.2 electron followed the gradient poorly. In a few test crystals an s electron was worth about +3.6 mm/s of shift, and a p electron −0.4.", "The remaining notes are on the crystal's structure and ground state.", "DFT often gives a metal weak moments that the real one lacks, so this one's may not be real."]}, "run_times": {"this_property": ["r²SCAN single point with electric field gradients, 2 runs (18 atoms, spin-polarised): 50 s (200 k-points) and 93 s (448 k-points) on 16 vCPUs (AMD EPYC).", "r²SCAN single point (18 atoms, 200 k-points, spin-polarised): 78 s on 16 vCPUs (AMD EPYC).", "Together these used 59 vCPU-minutes."]}}